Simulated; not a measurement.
{"formula": "MgV6O5F19", "space_group": "P1", "property": "magnetic ground state among collinear orders", "method": {"name": "r²SCAN+U+rVV10 (U = 1 eV on V)", "program": "dft", "known_error": "On oxides and halides with a U in our tests, it told rightly whether a magnet has a net moment or is an antiferromagnet in 158 of 184, missed measured ordered moments by 0.3 μB on average, and gave an order to 10 of 11 that really have none. Its competing phases and elements may have used any of our builds. Put on one zero, their energies agreed within 0.13 meV per atom in nine of ten, but about one magnetic run in fifty ended in another state."}, "notes": ["The moments are spins alone, and a site's is that within a sphere whose radius is about 0.4 of its atom's shortest bond.", "A label such as V1 counts that element's sites, in the structure's order.", "In our tests on five chlorides and bromides, the gap in r²SCAN with a U was up to 1.5 eV too narrow. We have tested no fluoride, whose gap may be several eV too narrow.", "A U can give moments to a compound with one d electron that really has none, as it does the metal SrVO₃, and VO₂, whose ions really pair."], "caution": "Some of these results are doubtful; see the notes after them.", "values": {"magnetic_order": "antiferromagnetic", "kind_of_order_is_decided_in_this_method": true, "net_moment_μB_per_formula_unit": 0.0, "site_moments_μB": {"V1": [0.69, -0.69], "V3": [0.78, -0.78], "V6": [0.72, -0.72], "O3": [0.11, -0.11], "F4": [0.04, -0.04], "F12": [0.05, -0.05]}, "list_of_orders": [{"order": "the ground state's order (spins opposed in none of the V3–V6 pairs at 3.42 Å, none at 3.71 Å, all at 3.74 Å, all at 3.88 Å, all of the V1–V3 pairs at 5.67 Å and all at 8.92 Å)", "energy_meV_per_magnetic_atom": -2.3}, {"order": "spins opposed in none of the V3–V6 pairs at 3.42 Å, none at 3.71 Å, all at 3.74 Å, all at 3.88 Å, all of the V1–V3 pairs at 5.67 Å and none at 8.92 Å", "energy_meV_per_magnetic_atom": -2.3}, {"order": "spins opposed in none of the V3–V6 pairs at 3.42 Å, none at 3.71 Å, all at 3.74 Å, all at 3.88 Å, none of the V1–V3 pairs at 5.67 Å and none at 8.92 Å", "energy_meV_per_magnetic_atom": -2.3}, {"order": "parallel spins", "energy_meV_per_magnetic_atom": 0}, {"order": "spins opposed in all of the V3–V6 pairs at 3.42 Å, all at 3.71 Å, all at 3.74 Å, all at 3.88 Å, none of the V1–V3 pairs at 5.67 Å and all at 8.92 Å", "energy_meV_per_magnetic_atom": 15.7}]}, "structure": {"cell": {"a": 5.165, "b": 5.258, "c": 14.379, "alpha": 79.8, "beta": 89.64, "gamma": 88.92}, "sites": [["Mg", "1a", 0.001, 0.013, -0.004], ["V", "1a", 0.2536, 0.3902, 0.8291], ["V", "1a", 0.261, 0.9293, 0.5166], ["V", "1a", 0.2776, 0.6209, 0.2001], ["V", "1a", 0.6918, 0.8704, 0.8254], ["V", "1a", 0.728, 0.4254, 0.5172], ["V", "1a", 0.7475, 0.1524, 0.2039], ["O", "1a", 0.4389, 0.6929, 0.4946], ["O", "1a", 0.4557, 0.0879, 0.8103], ["O", "1a", 0.4614, 0.3719, 0.177], ["O", "1a", 0.5455, 0.5877, 0.8211], ["O", "1a", 0.5565, 0.1901, 0.497], ["F", "1a", 0.0373, 0.2756, 0.547], ["F", "1a", 0.0564, 0.9441, 0.2109], ["F", "1a", 0.0551, 0.6656, 0.8632], ["F", "1a", 0.1439, 0.445, 0.7159], ["F", "1a", 0.1723, 0.087, 0.4047], ["F", "1a", 0.1714, 0.7336, 0.0697], ["F", "1a", 0.2899, 0.2558, 0.9574], ["F", "1a", 0.3168, 0.6057, 0.3223], ["F", "1a", 0.3361, 0.932, 0.6345], ["F", "1a", 0.5601, 0.8683, 0.1742], ["F", "1a", 0.6563, 0.4422, 0.6347], ["F", "1a", 0.6875, 0.0635, 0.3218], ["F", "1a", 0.7019, 0.8286, 0.9569], ["F", "1a", 0.8299, 0.221, 0.0738], ["F", "1a", 0.8276, 0.5696, 0.4054], ["F", "1a", 0.848, 0.9345, 0.7177], ["F", "1a", 0.944, 0.1606, 0.8597], ["F", "1a", 0.9513, 0.4373, 0.2204], ["F", "1a", 0.9566, 0.7817, 0.543]], "relaxed_in": "r²SCAN+U+rVV10 (U = 1 eV on V)", "starting_structure": "a calculated one from the Materials Project"}, "ground_state": {"method": "r²SCAN+U+rVV10", "program": "dft", "energy_above_hull_meV_per_atom": 49}, "notes_on_the_results": {"notes": ["By their coarse meshes of k-points, the list's energies can be several meV off.", "Another structure of this formula, one from the Materials Project in space group P1 too but with its atoms arranged differently, lies 10 meV per atom below the crystal.", "Spins are parallel out to 3.71 Å, and opposed in all of the V3–V6 pairs at 3.74 Å and in all at 3.88 Å. The spins form alternating (010) layers, 1.2 to 2.8 Å apart. The pairs that O or F bridges at over 140° are V–O–V at 3.42 Å (150°), all parallel; V–F–V at 3.71 Å (149°), all parallel; and V–F–V at 3.74 Å (151°) and 3.88 Å (156°), all opposed.", "This is the lowest state found from 40 collinear starts. The list's distances and energies, per magnetic atom, are from rougher runs with fewer k-points, on the structure relaxed from parallel spins. With the two compared states relaxed and with the full k-points, this state lies 2.5 meV per magnetic atom below parallel spins. The list leaves out further states, from −2.3 up. The atoms that count as magnetic here are half of the V.", "The electrons with a U may settle in several states, and this is the lowest that a search found in this cell."]}}